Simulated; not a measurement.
{"series": "Loss of NEt2 from B(NEt2)Z2 as a radical, in the gas", "what_changes": "the ligand Z, which stays", "about": "These values are gathered from the members' own records, and the series may have further members that aren't given here. A pair of members is compared in the methods that have both. The methods disagree on it if two put it in opposite orders, each by more than any stated margin, and it's otherwise too close to tell if one is within that margin. Signs are counted likewise. A percentage is null where the mean size is within the margin. Agreement between methods doesn't show that they're right.", "quantities": [{"quantity": "the reaction's enthalpy at 298 K, in kJ/mol", "methods_and_checks": ["Single points, in Gaussian bases, on PBE0-D3(BJ) structures, with shared vibrational and spin–orbit terms. CCSD(T) is in a triple-zeta basis, with MP2's correction to quadruple zeta. A member may never have been made. The check that follows covers only the members that are marked as within it. On 36 measured main-group bond enthalpies (nearly all to H, halogens or alkyls, and none of them to Ga or In), ωB97M-V is off by a mean of 10 kJ/mol (3.1%), and passes the marks that were set beforehand."], "members": [{"member": "BH2(NEt2) (Z = H)", "ωB97M-V": 552.1, "PBE0-D3(BJ)": 534.6, "r²SCAN-D4": 515.4, "ωB97M(2)": 554.5, "CCSD(T)": 547.9}, {"member": "BMe2(NEt2) (Z = Me)", "ωB97M-V": 517.3, "PBE0-D3(BJ)": 493.4, "r²SCAN-D4": 473.0, "ωB97M(2)": 521.7, "CCSD(T)": 518.7}, {"member": "BCl2(NEt2) (Z = Cl)", "ωB97M-V": 527.6, "PBE0-D3(BJ)": 503.3, "r²SCAN-D4": 480.7, "ωB97M(2)": 530.5, "CCSD(T)": 524.1}, {"member": "B(NEt2)3 (Z = NEt2, diethylamido)", "ωB97M-V": 459.0, "PBE0-D3(BJ)": 427.7, "r²SCAN-D4": 409.5, "ωB97M(2)": 455.7, "CCSD(T)": 451.9}], "agreement": {"margin": 4.0, "all methods": {"on_each_member's_sign": {"agree": 4, "disagree": 0}, "on_each_pair's_order": {"agree": 6, "disagree": 0}}, "PBE0-D3(BJ) against ωB97M-V": {"on_each_member's_sign": {"agree": 4, "disagree": 0}, "on_each_pair's_order": {"agree": 6, "disagree": 0}, "mean_difference": -24.2, "mean_absolute_difference_as_percent_of_the_mean_size": 4.7, "mean_absolute_difference_in_changes_between_members_as_percent_of_their_mean_size": 14.4}, "r²SCAN-D4 against ωB97M-V": {"on_each_member's_sign": {"agree": 4, "disagree": 0}, "on_each_pair's_order": {"agree": 6, "disagree": 0}, "mean_difference": -44.4, "mean_absolute_difference_as_percent_of_the_mean_size": 8.6, "mean_absolute_difference_in_changes_between_members_as_percent_of_their_mean_size": 14.2}, "ωB97M(2) against ωB97M-V": {"on_each_member's_sign": {"agree": 4, "disagree": 0}, "on_each_pair's_order": {"agree": 6, "disagree": 0}, "mean_difference": 1.6, "mean_absolute_difference_as_percent_of_the_mean_size": 0.6, "mean_absolute_difference_in_changes_between_members_as_percent_of_their_mean_size": 8.1}, "CCSD(T) against ωB97M-V": {"on_each_member's_sign": {"agree": 4, "disagree": 0}, "on_each_pair's_order": {"agree": 6, "disagree": 0}, "mean_difference": -3.35, "mean_absolute_difference_as_percent_of_the_mean_size": 0.8, "mean_absolute_difference_in_changes_between_members_as_percent_of_their_mean_size": 9.0}}}, {"quantity": "the length of the bond that breaks, in Å", "methods_and_checks": ["Relaxed in PBE0-D3(BJ), in the DFT code. On 33 measured gas-phase bond lengths, PBE0-D3(BJ) is off by a mean of 0.009 Å (0.5%), and passes the marks that were set beforehand."], "members": [{"member": "BH2(NEt2) (Z = H)", "PBE0-D3(BJ)": 1.384}, {"member": "BMe2(NEt2) (Z = Me)", "PBE0-D3(BJ)": 1.403}, {"member": "BCl2(NEt2) (Z = Cl)", "PBE0-D3(BJ)": 1.385}, {"member": "B(NEt2)3 (Z = NEt2, diethylamido)", "PBE0-D3(BJ)": 1.439}]}]}